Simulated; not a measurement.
{"formula": "LaScO3", "space_group": "I4/mcm", "property": "Bader charges", "method": {"name": "r²SCAN, with Bader's analysis of the density", "program": "our DFT code", "known_error": "In our tests on over 100 crystals, our DFT code's and VASP's mean charges of an element differed by 0.01 e in the median, and by about 0.3 e at most, in perchlorates, where our DFT code's match a calculation with all the electrons."}, "notes": ["A Bader charge is not an oxidation state: in a salt it's usually smaller, and in an alloy it also counts how the atoms share the space.", "Our own script averages the atoms' charges, and gives any maximum of the density on a bond between two like atoms of a non-metal or metalloid to those atoms.", "The remaining notes are on the crystal's structure and ground state.", "The gap in r²SCAN is typically 20 to 30% too narrow, by our tests."], "structure": {"cell": {"a": 5.692, "c": 8.142}, "sites": [["La", "4b", 0, 0.5, 0.25], ["Sc", "4c", 0, 0, 0], ["O", "4a", 0, 0, 0.25], ["O", "8h", 0.1774, 0.6774, 0]], "relaxed_in": "r²SCAN", "starting_structure": "a calculated one from the Alexandria database"}, "values": {"mean_charges_e": {"La": 2.13, "Sc": 2.06, "O": -1.4}, "mean_basin_volumes_Å3": {"La": 18.6, "Sc": 7.8, "O": 13.2}}, "ground_state": {"method": "r²SCAN", "program": "our DFT code", "energy_above_hull_meV_per_atom": 49, "magnetic_order": "none"}, "notes_on_the_results": {"notes": ["The remaining notes are on the crystal's structure and ground state.", "The crystal lies 49 meV per atom above another structure of this formula, a measured one (COD 1532823) in space group Pnma."]}, "run_times": {"this_property": ["Our DFT code, r²SCAN single point with Bader charges (10 atoms, 7×7×7 k-mesh): 10 s on 4 vCPUs (AMD EPYC)."]}}